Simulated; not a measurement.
{"formula": "Rb3PaTe4", "space_group": "Cmmm", "property": "Bader charges", "method": {"name": "r²SCAN+rVV10, with Bader's analysis of the density", "program": "our DFT code", "known_error": "In our tests on over 100 crystals, our DFT code's and VASP's mean charges of an element differed by 0.01 e in the median, and by about 0.3 e at most, in perchlorates, where our DFT code's match a calculation with all the electrons."}, "notes": ["Sites are numbered by element in the order of the structure's list, and are given only where an element's atoms differ by 0.05 e or more.", "A Bader charge is not an oxidation state: in a salt it's usually smaller, and in an alloy it also counts how the atoms share the space.", "Our own script averages the atoms' charges, and gives any maximum of the density on a bond between two like atoms of a non-metal or metalloid to those atoms.", "The values leave out spin–orbit coupling.", "The remaining notes are on the crystal's structure and ground state.", "Few compounds of Pa have been made, so a missing competing phase is likelier than usual.", "Without spin–orbit coupling, a narrow gap in r²SCAN+rVV10 of a compound of Sb, Te, Hg or Tl can be too wide as well as too narrow.", "With spin–orbit coupling a gap in r²SCAN+rVV10 is usually too narrow, so it needn't be nearer the real one than the gap without."], "values": {"mean_charges_e": {"Rb": 0.78, "Pa": 1.94, "Te": -1.07}, "charges_of_unlike_sites_e": {"Rb1": 0.82, "Rb2": 0.76}, "mean_basin_volumes_Å3": {"Rb": 30.6, "Pa": 23.0, "Te": 54.4}}, "structure": {"cell": {"a": 10.26, "b": 13.972, "c": 4.68}, "sites": [["Rb", "2a", 0, 0, 0], ["Rb", "4f", 0.25, 0.25, 0.5], ["Pa", "2b", 0.5, 0, 0], ["Te", "4h", 0.3011, 0, 0.5], ["Te", "4i", 0, 0.2908, 0]], "relaxed_in": "r²SCAN+rVV10", "starting_structure": "a calculated one from the Alexandria database"}, "ground_state": {"method": "r²SCAN+rVV10", "program": "our DFT code", "energy_above_hull_meV_per_atom": 15, "magnetic_order": "none"}, "run_times": {"this_property": ["Our DFT code, r²SCAN+rVV10 single point with Bader charges (8 atoms, 120 k-points): 37 s on 4 vCPUs (Intel Xeon)."]}}